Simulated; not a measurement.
{"formula": "TlAgTe", "space_group": "Pnma", "property": "spin–orbit splittings at the band edges", "method": {"name": "r²SCAN with spin–orbit coupling", "program": "dft", "known_error": "In our tests on 11 semiconductors with no atom heavier than tellurium, r²SCAN's split-off energies were typically 5% under the measured ones (in Carrier and Wei, arXiv:cond-mat/0403409), while its gaps are usually too narrow, and its spin splittings have had only one test against measurement (Sakano et al., arXiv:1205.3005)."}, "notes": ["The bands, and so the gap, were made self-consistent with spin–orbit coupling, with no atom moved.", "The crystal has an inversion, which with time reversal keeps every level twofold, so no band's spins are split.", "Coordinates of k are in the reciprocal axes of the conventional cell.", "The remaining notes are on the crystal's structure and ground state.", "r²SCAN+rVV10 puts Cu's and Ag's filled d levels too high, so such a compound's gap is typically 0.6 to 1.1 eV too narrow, and can close.", "With spin–orbit coupling a gap in r²SCAN+rVV10 is usually too narrow, so it needn't be nearer the real one than the gap without."], "structure": {"cell": {"a": 8.696, "b": 4.885, "c": 7.823}, "sites": [["Tl", "4c", 0.0144, 0.25, 0.1761], ["Ag", "4c", 0.335, 0.25, 0.916], ["Te", "4c", 0.1842, 0.25, 0.6013]], "relaxed_in": "r²SCAN+rVV10", "starting_structure": "a measured one from the Crystallography Open Database"}, "values": {"r²SCAN_gap_without_the_coupling_eV": 0.87, "r²SCAN_gap_with_the_coupling_eV": 0.61, "valence_top_at": "near k = (0.21, 0, 0)", "conduction_bottom_at": "near k = (0, 0.49, 0.45)", "valence_spin_splitting_meV": 0, "valence_spin_splitting_coefficient_α_eV_Å": 0, "conduction_spin_splitting_meV": 0, "conduction_spin_splitting_coefficient_α_eV_Å": 0}, "ground_state": {"method": "r²SCAN+rVV10", "program": "dft", "energy_above_hull_meV_per_atom": 0, "magnetic_order": "none"}, "notes_on_the_results": {"notes": ["Without the coupling, neither edge is a threefold level that lies clear of the other bands, so no split-off energy is given."]}, "run_times": {"this_property": ["r²SCAN single point, 2 runs (12 atoms): 9 s (45 k-points) and 13 s (128 k-points) on 4 vCPUs (Intel Xeon 6975P-C).", "r²SCAN single point with band energies, 5 runs (12 atoms, 72 k-points): from 12 s (bands at 10 k-points) to 38 s (bands at 87 k-points) on 4 vCPUs, summing to 1.9 min.", "r²SCAN+SOC single point with band energies (12 atoms, 54 k-points, with a search for the band edges over many further k-points): 20 s on 16 vCPUs (AMD EPYC).", "Together these used 14 vCPU-minutes."]}}